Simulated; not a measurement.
{"formula": "Y2PdSi3", "space_group": "Fmmm", "property": "surface energy and work function", "of": {"face": "(1 0 0)", "terminations": ["1.5 Y (out of 2 Y), with PdSi3 at 2.03 Å beneath it as cut", "0.5 Y (out of 2 Y), with PdSi3 at 2.00 Å beneath it as cut"]}, "method": {"name": "r²SCAN on a slab", "program": "dft", "known_error": "In our r²SCAN tests, work functions were 0.2 eV too low on average and up to 0.7 (37 faces of 16 crystals), and five elements' mean surface energies within 21% of measurement; compounds' are untested."}, "notes": ["The surface stress is rough: in our test on one face of a metal, it went from 0.8 to 1.9 N/m with the mesh and the thickness.", "The cut shares one plane's atoms unevenly between the two sides, and a face that ends in a whole plane can have very different values.", "The cut breaks 28.0 Y–Si (3.11 to 3.14 Å) and 14.0 Y–Pd (3.11 to 3.14 Å) bonds per nm², for the two new faces together.", "The slab's two sides differ, so its energy and stress are their means, and any pair of numbers is in the order of the terminations.", "The slab is bare and stoichiometric. A learned potential (PET-OMat) chose its cut and starting positions, from which r²SCAN relaxed it, with its middle held. A reconstruction may have been missed, and no other thickness was tried."], "structure": {"cell": {"a": 8.179, "b": 8.123, "c": 14.066}, "sites": [["Y", "8f", 0.25, 0.25, 0.25], ["Y", "8g", 0.2446, 0, 0], ["Pd", "8i", 0, 0, 0.3331], ["Si", "8i", 0, 0, 0.1658], ["Si", "16m", 0, 0.2505, 0.0831]], "relaxed_in": "r²SCAN", "starting_structure": "a calculated one from the Alexandria database", "slab": {"atoms": 36, "thickness_A": 12.3, "surface_cell": {"a": 8.12, "b": 8.12, "gamma": 120.0}}}, "values": {"mean_surface_energy_J_per_m2": 1.76, "work_function_eV": [3.26, 2.46], "mean_tensile_surface_stress_averaged_over_directions_N_per_m": 0.0, "outer_atoms_move_out_from_slab_middle_A": [{"Y": -0.19}, {"Y": -0.38}]}, "ground_state": {"method": "r²SCAN", "program": "dft", "energy_above_hull_meV_per_atom": 0, "magnetic_order": "none"}, "notes_on_the_results": {"notes": ["Another cut of this face gives 1.83 J/m², as the mean of its two sides.", "Another cut of this face gives 1.82 J/m²."]}, "run_times": {"this_property": ["The learned potential PET-OMat, first guess at the structure, which DFT may not use (12 atoms): 12 s on 4 vCPUs (AMD EPYC).", "The learned potential PET-OMat, screening and relaxations of candidate slabs, 3 runs (at most 112 atoms): from 42 s (1 face) to 3.4 min (13 faces) on 16 vCPUs, summing to 4.8 min.", "r²SCAN relaxation in a fixed cell, 6 runs (cell with vacuum): from 36 s (48 atoms, 25 k-points, 5 steps) to 2.0 min (36 atoms, 25 k-points, 7 steps) on 16 vCPUs (Intel Xeon), summing to 6.7 min.", "r²SCAN single point, 10 runs: from 26 s (12 atoms, 784 k-points) to 86 s (36 atoms, 49 k-points, cell with vacuum) on 16 vCPUs (Intel Xeon), summing to 9.6 min.", "Together these used 5.6 vCPU-hours.", "These runs were for 6 cuts of its faces together."]}}